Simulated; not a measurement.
{"formula": "CoAsS", "space_group": "Pca2_1", "property": "Seebeck coefficient against doping and temperature", "of": {"carriers": "electrons"}, "method": {"name": "Boltzmann equation at a constant relaxation time, on HSE06's bands with spin–orbit coupling, as our own script fitted them to its levels and r²SCAN's", "program": "The DFT code and BoltzTraP2 26.3.1", "known_error": "In our only tests with gaps over 1 eV in r²SCAN, on three oxides and TiCoSb, whose gaps reach 2.2 eV, it fell short of all 14 measured coefficients, typically by a third."}, "notes": ["BoltzTraP2 interpolated the bands from 565 k-points that symmetry leaves distinct, and misses further points near the edges by about 3 meV.", "Each mass is that of one parabolic band with as many electrons and the same conductivity or Seebeck coefficient.", "The values without an axis are for grains of all orientations side by side.", "While one sign of carrier conducts, the coefficient depends on how the relaxation time changes with energy, and not on its length. The second set of values has scattering in proportion to the density of states, which in doped crystals missed measurements by more, nearly always falling short, and sometimes had the wrong sign.", "Doping only moves the Fermi level in the static crystal's bands, which is crude at 10²¹ per cm³. Phonon drag and polarons are left out, and whether the crystal can be so doped or so heated isn't calculated.", "The remaining notes are on the crystal's structure and ground state.", "A real form can lie above another if it is made at high pressure or temperature. DFT can also misrank two forms, as r²SCAN puts rutile above anatase, and hcp Co above bcc.", "The gap in r²SCAN is typically 20 to 30% too narrow, by our tests."], "caution": "Some of these results are doubtful; see the notes after them.", "structure": {"cell": {"a": 5.561, "b": 5.567, "c": 5.556}, "sites": [["Co", "4a", 0.0051, 0.2408, 0], ["As", "4a", 0.1198, 0.6305, 0.1178], ["S", "4a", 0.1175, 0.1307, 0.3808]], "relaxed_in": "r²SCAN", "starting_structure": "a measured one from the Crystallography Open Database"}, "values": {"net_doping_per_cm3": [1e+18, 1e+19, 1e+20, 1e+21], "seebeck_coefficient_microvolt_per_K": {"300 K": [-665, -468, -277, -110], "600 K": [-760, -562, -364, -175], "900 K": [-808, -610, -412, -218]}, "seebeck_coefficient_with_scattering_by_density_of_states_microvolt_per_K": {"300 K": [-594, -398, -217, -92], "600 K": [-710, -513, -318, -140], "900 K": [-758, -560, -363, -172]}, "seebeck_coefficient_by_axis_microvolt_per_K": {"a": {"300 K": [-672, -475, -283, -112], "600 K": [-763, -564, -367, -175], "900 K": [-808, -610, -412, -217]}, "b": {"300 K": [-655, -458, -268, -109], "600 K": [-754, -556, -360, -172], "900 K": [-803, -605, -407, -214]}, "c": {"300 K": [-672, -475, -282, -111], "600 K": [-763, -565, -368, -178], "900 K": [-813, -615, -417, -223]}}, "conductivity_over_relaxation_time_1e18_per_ohm_m_s": {"300 K": [0.014, 0.14, 1.5, 16], "600 K": [0.016, 0.16, 1.6, 17], "900 K": [0.017, 0.17, 1.7, 17]}, "conductivity_over_relaxation_time_by_axis_1e18_per_ohm_m_s": {"a": {"300 K": [0.013, 0.13, 1.3, 16], "600 K": [0.015, 0.15, 1.5, 16], "900 K": [0.016, 0.16, 1.6, 16]}, "b": {"300 K": [0.017, 0.17, 1.7, 18], "600 K": [0.018, 0.18, 1.8, 19], "900 K": [0.018, 0.18, 1.8, 18]}, "c": {"300 K": [0.013, 0.13, 1.3, 15], "600 K": [0.015, 0.15, 1.5, 16], "900 K": [0.016, 0.16, 1.6, 16]}}, "undoped_seebeck_coefficient_microvolt_per_K": {"900 K": 591}, "undoped_seebeck_coefficient_with_scattering_by_density_of_states_microvolt_per_K": {"900 K": 754}, "undoped_seebeck_coefficient_by_axis_microvolt_per_K": {"a": {"900 K": 607}, "b": {"900 K": 580}, "c": {"900 K": 586}}, "undoped_conductivity_over_relaxation_time_1e18_per_ohm_m_s": {"900 K": 0.00058}, "undoped_conductivity_over_relaxation_time_by_axis_1e18_per_ohm_m_s": {"a": {"900 K": 0.00057}, "b": {"900 K": 0.00063}, "c": {"900 K": 0.00054}}, "undoped_carriers_of_each_sign_per_cm3": {"900 K": 8400000000000000.0}, "fermi_level_above_the_conduction_band_bottom_eV": {"300 K": [-0.13, -0.07, 0.0, 0.1], "600 K": [-0.31, -0.2, -0.07, 0.08], "900 K": [-0.52, -0.34, -0.16, 0.04]}, "conductivity_mass_in_electron_masses": {"300 K": [1.9, 1.9, 1.9, 1.8], "600 K": [1.8, 1.8, 1.8, 1.7], "900 K": [1.7, 1.7, 1.7, 1.7]}, "seebeck_mass_in_electron_masses": {"300 K": [3.8, 3.8, 3.9, 4.1], "600 K": [3.9, 3.9, 3.9, 3.9], "900 K": [3.8, 3.8, 3.8, 3.7]}, "highest_power_factor_over_relaxation_time_1e10_W_per_m_K2_s": {"300 K": 20, "600 K": 52, "900 K": 80}, "doping_at_that_power_factor_per_cm3": {"300 K": 9e+20, "600 K": 1e+21, "900 K": 1e+21}, "seebeck_coefficient_at_that_power_factor_microvolt_per_K": {"300 K": -121, "600 K": -175, "900 K": -218}, "gap_of_these_bands_eV": 1.73}, "ground_state": {"method": "r²SCAN", "program": "dft", "energy_above_hull_meV_per_atom": 6, "magnetic_order": "none"}, "notes_on_the_results": {"notes": ["The bands are r²SCAN's, corrected by a fit to HSE06's own levels at 50 k-points. Near the edges the fit misses a point that is left out of it by about 20 meV, on average.", "The bands have a gap of 1.73 eV, against a gap of 1.10 eV in r²SCAN with spin–orbit coupling.", "Within 0.3 eV of their bottom, the conduction bands have minima at Γ (one valley), at Γ (one valley, 0.02 eV higher), at Γ (one valley, 0.05 eV higher), at a point near k = (0.44, 0.5, 0.43) (4 valleys, in one spin–orbit branch, 0.20 eV higher) and further off at other points. Here k is in the reciprocal axes of the conventional cell. Near the conduction band's bottom the fit misses one of HSE06's own levels by 42 meV, so a valley there may be only the fit's, and the electrons' masses and coefficients may be well off. Valleys with a barrier of under 15 meV between them count as one. Where the coupling parts the spins, a valley that is named for a point may lie beside it.", "The undoped values hang on the gap, and the coefficient above all on the assumption that electrons and holes have the same relaxation time. At 900 K they hold only for a perfect crystal, since a real one's defects can outnumber so few carriers. At 900 K the coefficient can be tens of μV/K off, since the sums count no state over 18 kT from the Fermi level. At 300 and 600 K the gap is too wide for the sums to give them.", "The highest power factor is sought among the dopings of 10¹⁷ to 10²¹ per cm³ that give the coefficient the carriers' own sign, and leave the Fermi level within 0.5 eV of the gap. At 600 and 900 K it is still rising at one of those limits.", "The remaining notes are on the crystal's structure and ground state.", "The crystal lies 6 meV per atom above another structure of this formula, one from the Materials Project in space group Pmn2_1."]}, "run_times": {"this_property": ["r²SCAN+SOC single point with band energies, 11 runs (12 atoms, 54 k-points): from 13 s (bands at 8 k-points) to 49 s (bands at 97 k-points) on 16 vCPUs (AMD EPYC), summing to 5.7 min.", "Gaussian-process model of a hybrid's correction to the bands, 4 runs: 5 to 10 s each on 4 vCPUs, summing to 30 s.", "HSE06+SOC single point with band energies, 4 runs (12 atoms, 3×3×3 k-mesh, light settings): from 1.7 min (bands at 9 k-points) to 2.8 min (bands at 12 k-points) on 16 vCPUs (AMD EPYC), summing to 9.2 min.", "BoltzTraP2, band interpolation and Boltzmann transport (12 atoms, 20 bands, 565 irreducible k-points): 13 s on 4 vCPUs (AMD EPYC).", "BoltzTraP2, band interpolation and search for valleys (12 atoms, 20 bands, 565 irreducible k-points): 7 s on 4 vCPUs (AMD EPYC).", "Together these used 4.0 vCPU-hours."]}}